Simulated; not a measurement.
{"formula": "Ba(O2)2", "space_group": "P2_1/c", "property": "surface energy and band edges", "of": {"face": "(0 1 0)", "termination": "O, with O at 0.61 Å and Ba at 1.52 Å beneath it as cut"}, "method": {"name": "r²SCAN on a slab", "program": "dft"}, "notes": ["The cut breaks 18.1 Ba–O (2.73 to 2.80 Å) bonds per nm², for the two new faces together.", "The slab is bare and stoichiometric. A learned potential (PET-OMat) chose its cut and starting positions, from which r²SCAN relaxed it.", "The remaining notes are on the crystal's structure and ground state.", "Where the moments lie on non-metals, the gap in r²SCAN can be far narrower than a hybrid functional's.", "r²SCAN can choose the wrong magnetic order, or give one to a crystal that really has none."], "caution": "Some of these results are doubtful; see the notes after them.", "values": {"surface_energy_J_per_m2": null, "ionisation_energy_eV": null, "electron_affinity_eV": null}, "structure": {"cell": {"a": 4.229, "b": 10.236, "c": 8.099, "beta": 104.63}, "sites": [["Ba", "4e", 0.1848, 0.1618, 0.3193], ["O", "4e", 0.1315, 0.0728, 0.7303], ["O", "4e", 0.2267, 0.7081, 0.5076], ["O", "4e", 0.2945, 0.0129, 0.6326], ["O", "4e", 0.4209, 0.7122, 0.4024]], "relaxed_in": "r²SCAN", "starting_structure": "a calculated one from the Alexandria database", "slab": {"atoms": 40, "thickness_A": 20.5, "surface_cell": {"a": 4.23, "b": 8.1, "gamma": 104.6}}}, "ground_state": {"method": "r²SCAN", "program": "dft", "energy_above_hull_meV_per_atom": 57, "magnetic_order": "ferromagnetic", "kind_of_order_is_decided_in_this_method": false}, "notes_on_the_results": {"notes": ["More than 3.5 Å below the face, neighbouring atoms move 1.1 Å against each other as the slab relaxes, so it may no longer be a piece of this crystal. So its figures are unreliable, and none is given as a value.", "The remaining notes are on the crystal's structure and ground state.", "Started from a learned potential's guess instead, DFT relaxes the crystal into another form, with space group P2_1/c and 16.13 Å³ per atom, which is 14 meV per atom lower, and which the energy above the hull doesn't count."], "on_the_method": {"known_error": "None applies, since it gives no value."}}, "run_times": {"this_property": ["The learned potential PET-OMat, first guess at the structure, which DFT may not use (20 atoms): 12 s on 4 vCPUs (AMD EPYC).", "The learned potential PET-OMat, screening and relaxations of candidate slabs, 4 runs: from 2.3 min (at most 96 atoms, 1 face) to 10 min (at most 96 atoms, 12 faces) on 16 vCPUs, summing to 22 min.", "r²SCAN relaxation in a fixed cell, 10 runs (spin-polarised, cell with vacuum): from 2.2 min (40 atoms, 18 k-points, 15 steps) to 8.3 min (40 atoms, 36 k-points, 19 steps) on 16 vCPUs (AMD EPYC), summing to 40 min.", "r²SCAN single point, 15 runs (spin-polarised): from 12 s (20 atoms, 105 k-points) to 6.5 min (60 atoms, 78 k-points, cell with vacuum) on 16 vCPUs, summing to 31 min.", "r²SCAN single point with band energies, 4 runs (spin-polarised): from 10 s (20 atoms, 56 k-points, bands at 1 k-point) to 7.8 min (60 atoms, 78 k-points, bands at 21 k-points, cell with vacuum) on 16 vCPUs (AMD EPYC), summing to 14 min.", "r²SCAN single point with band energies (20 atoms, 20 k-points, bands at 1 k-point, spin-polarised): 14 s on 4 vCPUs (AMD EPYC).", "HSE06 single point with band energies (20 atoms, 20 k-points, bands at 3 k-points, spin-polarised): 36 s on 16 vCPUs (AMD EPYC).", "HSE06 single point (40 atoms, 8 k-points, spin-polarised, cell with vacuum): 2.9 min on 16 vCPUs (AMD EPYC).", "Together these used 29 vCPU-hours.", "These runs were for 5 cuts of its faces together."]}}